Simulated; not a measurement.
{"formula": "Ca2ZnWN4", "space_group": "Pmn2_1", "property": "electric field gradients and quadrupole couplings", "method": {"name": "r²SCAN", "program": "dft", "known_error": "In our tests on 74 crystals, 83 quadrupole couplings of various elements lay typically 10% from the measured ones, and within 25% four times in five, though small ones can be far off."}, "notes": ["The gradients are for atoms at rest. Vzz is the tensor's principal value of largest size. A coupling is the size of eQVzz/h, for the isotope's tabulated quadrupole moment Q (Stone, IAEA, INDC(NDS)-0833, 2021). A site's number counts its element's sites in the structure's order.", "Spin–orbit coupling is left out, which can move the gradients at and beside W. In our tests it moved some heavy elements' by next to nothing, and Bi's in Bi₂Se₃ by over half.", "We haven't compared a gradient at W with measurement, so the known error doesn't cover it.", "The remaining notes are on the crystal's structure and ground state.", "The gap in r²SCAN is typically 20 to 30% too narrow, by our tests."], "caution": "The crystal's structure or ground state is in some doubt; see the notes after the results.", "values": {"sites": {"Ca": {"Vzz_1e21_V_per_m2": -3.2, "asymmetry": 0.22, "isotope": "43Ca", "quadrupole_coupling_size_MHz": 3.16, "highest_NQR_line_MHz": 0.673}, "Zn": {"Vzz_1e21_V_per_m2": -1.92, "asymmetry": 0.59, "isotope": "67Zn", "quadrupole_coupling_size_MHz": 5.68, "highest_NQR_line_MHz": 1.61}, "W": {"Vzz_1e21_V_per_m2": 18.3, "asymmetry": 0.61}, "N1": {"Vzz_1e21_V_per_m2": 2.04, "asymmetry": 0.02, "Vzz_axis": "towards a neighbouring Zn", "isotope": "14N", "quadrupole_coupling_size_MHz": 1.01, "highest_NQR_line_MHz": 0.76}, "N2": {"Vzz_1e21_V_per_m2": 2.01, "asymmetry": 0.32, "Vzz_axis": "at 71° to its shortest bond (to W)", "isotope": "14N", "quadrupole_coupling_size_MHz": 0.994, "highest_NQR_line_MHz": 0.826}, "N3": {"Vzz_1e21_V_per_m2": 2.78, "asymmetry": 0.55, "Vzz_axis": "at 56° to its shortest bond (to W)", "isotope": "14N", "quadrupole_coupling_size_MHz": 1.37, "highest_NQR_line_MHz": 1.22}}}, "structure": {"cell": {"a": 6.98, "b": 6.327, "c": 5.475}, "sites": [["Ca", "4b", 0.2477, 0.1827, 0], ["Zn", "2a", 0, 0.3376, 0.4849], ["W", "2a", 0, 0.6608, 0.9805], ["N", "2a", 0, 0.3963, 0.1231], ["N", "2a", 0, 0.6231, 0.6468], ["N", "4b", 0.2292, 0.8104, 0.0544]], "relaxed_in": "r²SCAN", "starting_structure": "a calculated one from the Alexandria database"}, "ground_state": {"method": "r²SCAN", "program": "dft", "energy_above_hull_meV_per_atom": 58, "magnetic_order": "none"}, "notes_on_the_results": {"notes": ["By Löwdin's projections, N1's p orbital along the axis of Vzz holds 1.45 electrons, and the two across it 1.46 each on average; N2's p orbital along the axis of Vzz holds 1.45 electrons, and the two across it 1.44 each on average; N3's p orbital along the axis of Vzz holds 1.43 electrons, and the two across it 1.47 each on average. These counts move charge from anions to cations, so they compare only between sites with like neighbours, and to about 0.03 electron. In our tests an imbalance of under 0.2 electron followed the gradient poorly.", "The remaining notes are on the crystal's structure and ground state.", "The crystal lies 58 meV per atom above another structure of this formula, one from our own calculations in space group P2_1/m."]}, "run_times": {"this_property": ["r²SCAN single point with electric field gradients (16 atoms, 160 k-points): 27 s on 4 vCPUs (AMD EPYC).", "r²SCAN single point (16 atoms, 160 k-points): 30 s on 4 vCPUs (AMD EPYC).", "Together these used 3.8 vCPU-minutes."]}}